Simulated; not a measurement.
{"material": "amorphous Zr₄₁Hf₃₃La₂₆ oxynitride with 14% N", "family": "amorphous high-κ oxides", "design": {"base": "Zr", "second": "Hf", "second_percent": 33, "third": "La", "third_percent": 26, "fourth": null, "fourth_percent": 0, "nitrogen": 14}, "nominal_atomic_percent": {"Hf": 12.01, "La": 9.46, "N": 8.9, "O": 54.7, "Zr": 14.92}, "method": "The learned potential PET-MAD-S 1.6 cooled 6 melts of about 98 atoms (starting temperature 4000 to 4500 K) at 87 to 290 K/ps, with its pressure corrected to DFT's, to 45% of their starting temperature, and then to 300 K in a few ps. r²SCAN+rVV10 then relaxed each glass's atoms and volume at 0 K. Springs kept the hot anions from pairing. So fast a quench leaves more disorder than a real glass has, and the composition may really crystallise or unmix. VASP then calculated the cells in r²SCAN+rVV10 at one k-point, without spin. A cell counts as relaxed if no force is over 0.15 eV/Å. A learned potential proposes how the ions follow a strain or a field, and directions in which it slides are pinned. That can leave one cell's modulus a fifth too high. The moduli are Voigt's averages, an upper bound. Neighbours are counted within 1.32 times the cation's usual distance to its three nearest anions, and their means are over the cations. The mean bond length averages each kind of bond's median. The formation energy is from the elements' crystals and molecules, whose runs had their own cutoff and k-meshes, with no correction. The electrons' responses are plain r²SCAN's. The spectrum is of independent electrons on a finer mesh, with the empty bands raised by HSE06's shift. Tauc's line is fitted where α is 30,000 to 200,000 per cm, and no gap is given where it ends well below the cells' lowest transitions. The index is at 633 nm, from ε∞ in a finite field, with that spectrum's dispersion.", "check_against_measurements": {"summary": "Against measurements on dense films and bulk glasses of oxides and oxynitrides, this method's mean error, and its root-mean-square error in a change, were: density 1% low and 5% (45 cases); Young's modulus 18% low and 21% (29 cases); index 1% high and 3% (34 cases); dielectric constant κ 3% low and 37% (76 cases); Tauc gap 13% low and 23% (31 cases, and 1 with no value). Over amorphous materials of all sorts, they were 1% high and 2% for 50 bond lengths, and 1% high and 13% for 53 coordination numbers. No formation energy or thermal conductivity was compared.", "properties": {"density": {"bar": "met", "least_change_taken_as_resolved": "12%"}, "Young's modulus": {"bar": "missed, with an error in a change of 21% (23% among films), against a bar of 11% and 64% for predicting no change", "least_change_taken_as_resolved": "26%"}, "refractive index": {"bar": "missed, with an error in a change of 4.1% among films, against a bar of 3.5% and 19% for predicting no change", "least_change_taken_as_resolved": "7%"}, "dielectric constant κ": {"bar": "missed, with an error in a change of 37% (45% among films), against a bar of 15% and 90% for predicting no change", "least_change_taken_as_resolved": "57%"}, "Tauc gap": {"bar": "missed, with an error in a change of 23%, against a bar of 9% and 39% for predicting no change", "least_change_taken_as_resolved": "26%"}, "mean bond length": {"bar": "missed, with an error in a change of 2.7% among films, against a bar of 2% and 22% for predicting no change", "least_change_taken_as_resolved": "4%"}, "mean coordination number": {"bar": "missed, with an error in a change of 13% (15% among films), against a bar of 10% and 69% for predicting no change", "least_change_taken_as_resolved": "17%"}}}, "known_limit": "In the comparison with measurements, five of nine films with much La or Zr had a calculated κ of 1.6 to 1.8 times the measured one, though two of LaLuO₃ had a third too little. So a rise in κ that comes from adding either may not be real.", "density_g_per_cm3": {"mean": 7.085, "standard_error": 0.058, "cells": 6}, "youngs_modulus_gpa": {"mean": 131.43, "standard_error": 2.947, "cells": 6}, "refractive_index": {"mean": 2.233, "standard_error": 0.017, "cells": 4}, "static_dielectric_constant": {"mean": 24.768, "standard_error": 0.629, "cells": 4}, "tauc_gap_ev": {"mean": 3.893, "standard_error": 0.103, "cells": 4}, "mean_coordination": {"mean": 6.442, "standard_error": 0.061, "cells": 6}, "mean_bond_length_angstrom": {"mean": 2.241, "standard_error": 0.005, "cells": 6}, "formation_energy_ev_per_atom": {"mean": -3.421, "standard_error": 0.006, "cells": 6}, "reuss_lower_bound_on_youngs_modulus_gpa": 120.08, "neighbours": {"Hf": {"N": {"number": 1.155, "median_distance_angstrom": 2.125}, "O": {"number": 4.887, "median_distance_angstrom": 2.102}}, "La": {"N": {"number": 0.8, "median_distance_angstrom": 2.644}, "O": {"number": 6.655, "median_distance_angstrom": 2.503}}, "N": {"Hf": {"number": 1.547, "median_distance_angstrom": 2.125}, "La": {"number": 0.83, "median_distance_angstrom": 2.644}, "Zr": {"number": 1.66, "median_distance_angstrom": 2.145}}, "O": {"Hf": {"number": 1.074, "median_distance_angstrom": 2.102}, "La": {"number": 1.133, "median_distance_angstrom": 2.503}, "Zr": {"number": 1.418, "median_distance_angstrom": 2.138}}, "Zr": {"N": {"number": 0.989, "median_distance_angstrom": 2.145}, "O": {"number": 5.146, "median_distance_angstrom": 2.138}}}, "spectrum": {"note": "Near and below the gap it includes the defect states that so fast a quench leaves.", "photon_energy_ev": [2.9, 3.4, 3.9, 4.4, 4.9, 5.4, 5.9, 6.4, 6.9], "epsilon_2": [0.0, 0.0, 0.023, 0.352, 1.255, 2.057, 3.03, 4.165, 4.939]}, "notes_on_the_results": {"remarks": ["1 of the 6 melts showed Bragg peaks at first, and ended amorphous only when cooled again, faster.", "HSE06's highest filled and lowest empty levels at Γ, which may be a defect's, lie 3.81, 4.06, 3.74, 4.38 eV apart in the cells. It puts the six levels on each side of the gap 0.93 eV further apart, on average, than r²SCAN does.", "Tauc's line is fitted to the cells' mean r²SCAN spectrum of independent electrons, raised by that much, where α is 30,000 to 200,000 cm⁻¹. α first reaches 10,000 cm⁻¹ at 4.25 eV and 100,000 cm⁻¹ at 4.85 eV.", "The cells' own indices are 2.266, 2.202, 2.257, 2.206, and those cells' mean density is 7.058 g/cm³."]}, "run_times": ["melt and quench on the learned potential PET-MAD-S 1.6 (with VASP's single points, to correct its pressure), 6 runs (96 to 99 atoms): 6,823 to 12,526 s each on 4 vCPUs (AMD EPYC).", "r²SCAN+rVV10 relaxation in VASP, 6 runs (96 to 99 atoms): 544 to 7,001 s each on 16 vCPUs (AMD EPYC, Intel Xeon).", "r²SCAN response to a field in VASP, 4 runs (96 to 99 atoms): 2,256 to 4,240 s each on 16 vCPUs (AMD EPYC).", "r²SCAN+rVV10 force constants in VASP, 4 runs (96 to 99 atoms): 776 to 1,279 s each on 16 vCPUs (AMD EPYC, Intel Xeon).", "r²SCAN+rVV10 elastic constants in VASP, 6 runs (96 to 99 atoms): 1,203 to 4,761 s each on 16 vCPUs (AMD EPYC).", "HSE06 levels in VASP, 4 runs (96 to 99 atoms): 362 to 637 s each on 16 vCPUs (AMD EPYC).", "r²SCAN optical spectrum in VASP, 4 runs (96 to 99 atoms): 834 to 1,694 s each on 16 vCPUs (AMD EPYC)."]}